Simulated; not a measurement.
{"formula": "CaPd2Al3", "space_group": "P6/mmm", "property": "optical response and colour of a metal", "method": {"name": "r²SCAN", "program": "dft", "known_error": "In our tests on 21 metals, its reflectance near 633 nm missed the measured one by 4 percentage points in the median, but by 19 to 28 in copper, TiN and AuAl₂, and in an earlier test by 38 in VN."}, "notes": ["The spectrum is that of independent particles, without local fields or spin–orbit coupling. The free electrons' damping isn't calculated, but taken as 0.1 eV. The transitions between bands are smeared by 0.1 eV, and their lifetimes, which would smooth peaks and dips, are left out.", "A reflectance is a flat surface's at normal incidence, and the colour is that of its mirror reflection in daylight. They and ε are means over polarisations. The film is free-standing and has that mean ε, and the sunlight is AM1.5G. The sphere is far smaller than the wavelength, and a value for a range is a mean over photon energy.", "The lowest plasmon is taken as the first energy at which ε₁ rises through zero with an ε₂ under 2, or under 5 if that zero is sharp. The strongest peak of energy loss can lie far higher. Over 8 eV ε₁ often grazes zero, so the plasmon can be many eV wide, and another zero could have counted. Its energy hasn't been tested against measurement."], "structure": {"cell": {"a": 9.362, "c": 4.237}, "sites": [["Ca", "1a", 0, 0, 0], ["Ca", "2d", "1/3", "2/3", 0.5], ["Pd", "6l", 0.1833, 0.3666, 0], ["Al", "3f", 0.5, 0, 0], ["Al", "6k", 0.3036, 0, 0.5]], "relaxed_in": "r²SCAN", "starting_structure": "a measured one from the Crystallography Open Database"}, "values": {"unscreened_plasma_energy_of_free_electrons_eV": 4.32, "least_unscreened_plasma_energy_over_polarisations_eV": 3.64, "polarisation_of_plasmon_and_onset": "along c", "lowest_plasmon_eV": 14.52, "interband_onset_eV": null, "reflectance_percent": {"450 nm": 51, "550 nm": 61, "633 nm": 71, "650 nm": 73}, "permittivity_at_633_nm": {"ε1": -12, "ε2": 10}, "interband_ε2": {"0.5 eV": 105, "0.75 eV": 67, "1 eV": 38, "1.25 eV": 27, "1.5 eV": 21, "2 eV": 9.5, "3 eV": 7.1, "5 eV": 6.0}, "plasmonic_quality_−ε1/ε2_at_633_nm": 1.2, "colour_CIELAB": {"L*": 83, "a*": 3, "b*": 11, "C*": 12}, "sunlight_absorbed_by_an_opaque_piece_percent": 30, "daylight_through_a_10_nm_film_percent": 40, "width_of_hyperbolic_range_eV": 0.0, "absorption_of_a_small_sphere_in_water_um2_per_um3": {"400 to 700 nm": 29, "700 to 1350 nm": 3.7}, "mean_interband_ε2_from_800_to_2500_nm": 48}, "ground_state": {"method": "r²SCAN", "program": "dft", "energy_above_hull_meV_per_atom": 0, "magnetic_order": "none"}, "notes_on_the_results": {"notes": ["The free electrons' plasma energy is 4.32 eV (3.6 across c and 5.4 along c). The plasmon is given for light polarised along c, where the crystal conducts best. With the transitions between bands, the lowest plasmon lies at 14.52 eV, where that polarisation's ε₁ rises through zero and ε₂, with the free electrons' part, is 0.78.", "For light polarised along c, the ε₂ of the transitions between bands is already over 1 at 0.3 eV, the lowest energy that is looked at, so no onset is given. A clear window, in which it stays under 1 just above the plasmon, is looked for only where the plasmon lies under 5 eV.", "The absorption of a small sphere of it in water has no strong, clear peak between 0.5 and 5 eV, but rises to 77 μm² per μm³ by 5 eV. The sphere's plasmon needs ε₁ near −3.5 and a small ε₂."]}, "run_times": {"this_property": ["r²SCAN single point with independent-particle optics (18 atoms, 250 k-points, 139 empty bands): 33 min on 4 vCPUs (AMD EPYC)."]}}